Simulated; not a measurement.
{"formula": "HfCoSi", "space_group": "Pnma", "property": "dilute substitutional solute", "of": {"solute": "B", "on_the_site_of": "Si"}, "method": {"name": "r²SCAN supercell, relaxed in a fixed cell and corrected for its strain", "program": "dft", "known_error": "In pure non-magnetic metals, plain r²SCAN missed 22 measured heats of solution by 0.13 eV on average and up to 0.5, 32 changes of volume by 0.6 Å³ and up to 3.8, with transition metals' the worst, and 18 bindings with a vacancy by 0.07 eV and up to 0.2, and all three heats at saturation were 0.3 to 0.7 eV too high; no compound was checked; no magnet was checked in this functional."}, "notes": ["One atom of B took the place of one of Si in a ferromagnetic supercell of 48 atoms that repeats every 9.5 Å, and the atoms were relaxed in the fixed cell.", "The values leave out spin–orbit coupling.", "The remaining notes are on the crystal's structure and ground state.", "r²SCAN can give a metal moments that are too large, or that the real one lacks, and can choose the wrong order."], "values": {"replaces": "Si", "heat_of_solution_from_its_element_eV": -0.34, "chemical_potential_of_the_replaced_atom_for_that_heat_from_its_element_eV": -1.59, "heat_of_solution_at_saturation_eV": 0.93, "change_of_volume_Å3_per_solute_atom": -7.3}, "structure": {"cell": {"a": 6.351, "b": 3.86, "c": 7.017}, "sites": [["Hf", "4c", 0.0041, 0.25, 0.1941], ["Co", "4c", 0.1508, 0.25, 0.5649], ["Si", "4c", 0.2834, 0.25, 0.8924]], "relaxed_in": "r²SCAN", "starting_structure": "a calculated one from the Materials Project"}, "ground_state": {"method": "r²SCAN", "program": "dft", "energy_above_hull_meV_per_atom": 0, "magnetic_order": "ferromagnetic"}, "notes_on_the_results": {"notes": ["Its heat of solution on Si is −0.34 eV, counted from α-rhombohedral B (space group R-3m), so dissolving it gives off heat. That is for the growth of the host that favours the solute most, with a chemical potential, counted from the element at 0 K, of −1.59 eV for Si, in equilibrium with solid HfCo from the Materials Project. At saturation the heat on Si is 0.93 eV, with chemical potentials, counted from the elements at 0 K, of −1.27 eV for B and −1.59 eV for Si, in equilibrium with solid HfCo from the Materials Project, solid Hf₆Co₁₆Si₇ from the Materials Project and solid HfB₂ from the Materials Project. The higher the heat at saturation, the less dissolves there. The other elements' sites weren't calculated, and may be cheaper.", "Relaxing moves the nearest atoms: 4 Co by 0.09 Å inwards on average; 5 Hf by 0.11 Å inwards. The B stays on the site, and as nearest neighbours has 4 Co at 2.21 to 2.41 Å and 5 Hf at 2.61 to 2.67 Å. By the cell's stress and the host's bulk modulus, each atom of B would shrink the crystal by 7.3 Å³, or 51% of a mean atom's volume. For the fixed cell's strain, 0.03 eV has been taken off its energy there. The B has next to no moment. It changes the crystal's net moment by −0.57 μB.", "No site between the atoms was calculated, and B usually prefers one in a metal. The cell was relaxed again after the B had been pushed 0.3 Å off its place, so that no symmetry could hold it. That gained no more than 0.02 eV. A lower form may still have been missed. Zero-point motion and the entropy of vibrations are left out."]}, "run_times": {"this_property": ["Choice of a supercell: 2 s on 16 vCPUs (Intel Xeon).", "r²SCAN single point, 4 runs (spin-polarised): from 29 s (12 atoms, 864 k-points) to 8.3 min (48 atoms, 6×6×6 k-mesh) on 16 vCPUs (AMD EPYC), summing to 9.9 min.", "r²SCAN relaxation in a fixed cell, 3 runs (48 atoms, 3×3×3 k-mesh, spin-polarised): from 83 s (4 steps) to 2.5 min (7 steps) on 16 vCPUs (AMD EPYC), summing to 5.8 min.", "Together these used 4.2 vCPU-hours.", "Its runs, timed or not, include those on the perfect crystal, but not any shared ones behind its elements' energies and its competing phases."]}}